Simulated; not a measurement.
{"formula": "Na2CdBr4", "space_group": "Cmmm", "property": "band gap under pressure", "method": {"name": "r²SCAN+rVV10, from cells of slightly less and more volume with the shape and atoms relaxed, at 0 K", "program": "dft", "known_error": "In our tests of r²SCAN on nine mostly stiff crystals without moments, the gap's dE/d ln V was on average 1.0 eV from the measured one and its dE/dP 7 meV per GPa, though a soft crystal's error per GPa can be many times that."}, "notes": ["The remaining notes are on the crystal's structure and ground state.", "The gap of a halide in r²SCAN+rVV10 is typically 25 to 35% too narrow, by our tests."], "caution": "Some of these results are doubtful; see the notes after them.", "values": {"gap_slope_with_pressure_meV_per_GPa": 8.0, "gap_slope_with_log_volume_eV": -0.14, "least_direct_gap_slope_with_log_volume_eV": 0.01, "hydrostatic_bulk_modulus_GPa": 17.7}, "structure": {"cell": {"a": 8.31, "b": 11.697, "c": 4.069}, "sites": [["Na", "4e", 0.25, 0.25, 0], ["Cd", "2c", 0.5, 0, 0.5], ["Br", "4g", 0.2673, 0, 0], ["Br", "4j", 0, 0.2618, 0.5]], "relaxed_in": "r²SCAN+rVV10", "starting_structure": "a calculated one, made by putting other elements into a structure from the Materials Project or the Crystallography Open Database and relaxing it with the learned potential PET-OMat"}, "ground_state": {"method": "r²SCAN+rVV10", "program": "dft", "energy_above_hull_meV_per_atom": 5, "band_gap_eV": 3.74, "magnetic_order": "none"}, "notes_on_the_results": {"notes": ["With 2% less and more volume (steps of 0.02 in ln V), and the shape and atoms relaxed, the pressure changes by +0.38 and −0.33 GPa, which is a bulk modulus of 17.7 GPa. Each 1% of volume changes a by 0.47%, b by 0.34% and c by 0.19%.", "The r²SCAN+rVV10 gap changes by +3 meV when squeezed and by −2 meV when stretched, so dE/d ln V is −0.14 eV and dE/dP is 8.0 meV per GPa.", "The least direct gap changes by −4 meV when squeezed and by −4 meV when stretched, so its dE/d ln V is 0.01 eV and its dE/dP is −0.3 meV per GPa. The two sides differ, so that slope is rough.", "A slope of under 1 eV in the volume is within the method's error, so even its sign is unsure."]}, "run_times": {"this_property": ["r²SCAN+rVV10 relaxation in a fixed cell, 8 runs (7 atoms, 224 k-points): from 5 s to 16 s (both of those: 3 steps) on 16 vCPUs, summing to 70 s.", "r²SCAN+rVV10 single point with band energies, 3 runs (7 atoms, 54 k-points, bands at 38 k-points): 11 s each on 4 vCPUs (Intel Xeon), summing to 33 s.", "Together these used 21 vCPU-minutes."]}}